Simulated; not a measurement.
{"material": "amorphous Si₆₆Mg₃₄ oxynitride with 21% N", "family": "silicate glasses and oxynitrides", "design": {"base": "Si", "second": "Mg", "second_percent": 34, "third": null, "third_percent": 0, "fourth": null, "fourth_percent": 0, "nitrogen": 21}, "nominal_atomic_percent": {"Mg": 13.59, "N": 12.61, "O": 47.43, "Si": 26.38}, "method": "One cell of this glass, which learned potentials quenched from the melt and DFT then relaxed. One cell's values scatter about the glass's. Springs kept the hot anions from pairing. So fast a quench leaves more disorder than a real glass has, and the composition may really crystallise or unmix. VASP then calculated the cells in r²SCAN+rVV10 at one k-point, without spin. A cell counts as relaxed if no force is over 0.15 eV/Å. A learned potential proposes how the ions follow a strain or a field, and directions in which it slides are pinned. That can leave one cell's modulus a fifth too high. The moduli are Voigt's averages, an upper bound. Neighbours are counted within 1.32 times the cation's usual distance to its three nearest anions, and their means are over the cations. The mean bond length averages each kind of bond's median. The formation energy is from the elements' crystals and molecules, whose runs had their own cutoff and k-meshes, with no correction. The electrons' responses are plain r²SCAN's. The spectrum is of independent electrons on a finer mesh, with the empty bands raised by HSE06's shift. Tauc's line is fitted where α is 30,000 to 200,000 per cm, and no gap is given where it ends well below the cells' lowest transitions. The index is at 633 nm, from ε∞ in a finite field, with that spectrum's dispersion.", "check_against_measurements": {"summary": "Against measurements on dense films and bulk glasses of oxides and oxynitrides, this method's mean error, and its root-mean-square error in a change, were: density 1% low and 5% (45 cases); Young's modulus 18% low and 21% (29 cases); index 1% high and 3% (34 cases); dielectric constant κ 3% low and 37% (76 cases); Tauc gap 13% low and 23% (31 cases, and 1 with no value). Over amorphous materials of all sorts, they were 1% high and 2% for 50 bond lengths, and 1% high and 13% for 53 coordination numbers. No formation energy or thermal conductivity was compared.", "properties": {"density": {"bar": "met", "least_change_taken_as_resolved": "12%"}, "Young's modulus": {"bar": "missed, with an error in a change of 21% (23% among films), against a bar of 11% and 64% for predicting no change", "least_change_taken_as_resolved": "26%"}, "refractive index": {"bar": "missed, with an error in a change of 4.1% among films, against a bar of 3.5% and 19% for predicting no change", "least_change_taken_as_resolved": "7%"}, "dielectric constant κ": {"bar": "missed, with an error in a change of 37% (45% among films), against a bar of 15% and 90% for predicting no change", "least_change_taken_as_resolved": "57%"}, "Tauc gap": {"bar": "missed, with an error in a change of 23%, against a bar of 9% and 39% for predicting no change", "least_change_taken_as_resolved": "26%"}, "mean bond length": {"bar": "missed, with an error in a change of 2.7% among films, against a bar of 2% and 22% for predicting no change", "least_change_taken_as_resolved": "4%"}, "mean coordination number": {"bar": "missed, with an error in a change of 13% (15% among films), against a bar of 10% and 69% for predicting no change", "least_change_taken_as_resolved": "17%"}}}, "atoms_in_the_cell": {"Mg": 13, "N": 12, "O": 45, "Si": 25}, "density_g_per_cm3": 2.79, "youngs_modulus_gpa": 110.389, "mean_coordination": 4.184, "mean_bond_length_angstrom": 1.807, "formation_energy_ev_per_atom": -2.546, "static_dielectric_constant": 7.166, "refractive_index": 1.672, "tauc_gap_ev": 5.332, "bulk_modulus_gpa": 81.547, "shear_modulus_gpa": 43.311, "electronic_dielectric_constant": 2.749, "hse06_gap_between_levels_at_gamma_ev": 4.496, "failures": [], "structure_from_the_learned_potential": {"cubic_cell_side_angstrom": 10.466, "positions_angstrom": {"Mg": [[6.865, 6.768, 0.414], [5.194, 0.164, 7.997], [9.821, 7.376, 0.54], [4.665, 4.056, 9.684], [7.669, 8.875, 4.668], [1.677, 1.366, 5.979], [6.215, 1.569, 0.342], [4.167, 9.399, 5.069], [2.33, 7.026, 2.156], [8.66, 10.44, 1.263], [4.996, 2.027, 4.653], [2.222, 1.956, 0.212], [0.029, 5.784, 4.559]], "N": [[3.423, 2.454, 3.444], [6.458, 6.294, 3.455], [1.875, 0.659, 1.872], [4.344, 5.439, 5.308], [6.024, 4.342, 7.337], [3.937, 7.72, 3.7], [5.061, 7.486, 1.153], [4.965, 6.998, 7.686], [9.19, 7.541, 3.929], [8.85, 4.899, 3.988], [6.292, 3.572, 4.361], [1.845, 3.842, 9.67]], "O": [[5.228, 1.632, 6.571], [10.31, 9.355, 0.734], [5.407, 2.172, 9.021], [6.527, 8.831, 2.894], [6.149, 8.309, 5.656], [8.646, 2.16, 4.215], [1.91, 2.906, 7.021], [1.12, 5.446, 7.437], [7.58, 2.137, 7.651], [1.849, 6.031, 3.909], [4.24, 2.954, 0.823], [2.5, 7.24, 6.071], [4.808, 10.231, 1.354], [8.403, 6.488, 1.597], [5.368, 0.218, 4.072], [4.397, 4.868, 2.709], [4.419, 9.122, 9.458], [6.768, 9.136, 8.042], [2.753, 0.303, 4.711], [6.442, 5.273, 9.707], [1.056, 6.254, 0.725], [8.612, 4.401, 8.381], [0.768, 1.686, 4.101], [7.725, 3.521, 2.077], [8.216, 7.908, 9.892], [9.385, 9.98, 8.73], [8.741, 9.536, 6.109], [0.143, 7.866, 7.242], [1.059, 8.548, 2.666], [3.934, 9.447, 7.074], [9.641, 1.764, 1.805], [2.037, 4.024, 1.762], [0.626, 0.099, 7.085], [0.63, 9.11, 5.065], [9.462, 10.206, 3.297], [10.064, 4.124, 0.708], [10.046, 2.079, 8.508], [8.137, 2.579, 10.233], [7.527, 6.611, 7.452], [7.009, 0.87, 2.063], [2.621, 8.701, 0.825], [1.398, 0.546, 9.607], [2.419, 7.603, 8.562], [7.326, 10.418, 10.195], [3.577, 4.742, 7.994]], "Si": [[10.243, 9.261, 6.443], [8.642, 2.804, 8.662], [1.992, 4.12, 8.02], [0.174, 0.557, 8.618], [1.157, 4.645, 0.509], [1.333, 9.636, 1.362], [1.51, 7.016, 7.349], [3.56, 3.549, 2.218], [6.416, 7.778, 7.12], [5.898, 10.346, 2.617], [4.69, 5.407, 6.976], [9.797, 1.376, 3.429], [8.925, 3.104, 1.12], [5.459, 4.971, 4.011], [6.022, 2.633, 7.53], [5.41, 7.515, 2.836], [10.296, 8.765, 3.715], [2.334, 1.189, 3.403], [7.856, 3.555, 3.765], [3.858, 8.238, 8.143], [4.253, 8.848, 0.612], [7.956, 9.334, 9.199], [8.218, 6.282, 3.205], [3.164, 6.577, 4.711], [7.198, 5.223, 8.263]]}}, "structure_relaxed_by_dft": {"cubic_cell_side_angstrom": 10.429, "positions_angstrom": {"Mg": [[6.845, 6.728, 0.413], [5.159, 0.175, 7.979], [9.787, 7.342, 0.52], [4.636, 4.05, 9.668], [7.634, 8.883, 4.636], [1.715, 1.331, 5.971], [6.19, 1.59, 0.341], [4.185, 9.356, 5.054], [2.317, 7.018, 2.147], [8.627, 10.411, 1.251], [4.969, 2.012, 4.65], [2.251, 1.944, 0.229], [0.023, 5.776, 4.536]], "N": [[3.398, 2.455, 3.464], [6.435, 6.266, 3.438], [1.877, 0.658, 1.867], [4.319, 5.42, 5.285], [6.016, 4.333, 7.285], [3.917, 7.699, 3.682], [5.042, 7.452, 1.136], [4.945, 6.982, 7.658], [9.153, 7.511, 3.925], [8.816, 4.871, 3.981], [6.257, 3.547, 4.345], [1.864, 3.812, 9.648]], "O": [[5.184, 1.629, 6.556], [10.258, 9.325, 0.715], [5.379, 2.183, 8.995], [6.517, 8.799, 2.863], [6.117, 8.292, 5.617], [8.609, 2.14, 4.212], [1.923, 2.888, 6.987], [1.099, 5.414, 7.45], [7.553, 2.117, 7.622], [1.83, 6.013, 3.88], [4.228, 2.928, 0.838], [2.468, 7.192, 6.056], [4.788, 10.198, 1.355], [8.385, 6.458, 1.59], [5.381, 0.215, 4.071], [4.371, 4.864, 2.698], [4.404, 9.112, 9.416], [6.739, 9.118, 7.996], [2.766, 0.271, 4.692], [6.433, 5.24, 9.667], [1.061, 6.237, 0.713], [8.605, 4.384, 8.336], [0.769, 1.653, 4.108], [7.687, 3.516, 2.072], [8.173, 7.874, 9.849], [9.349, 9.947, 8.7], [8.702, 9.532, 6.083], [0.119, 7.836, 7.225], [1.049, 8.523, 2.639], [3.9, 9.427, 7.04], [9.616, 1.768, 1.801], [2.016, 3.999, 1.769], [0.645, 0.089, 7.076], [0.626, 9.08, 5.043], [9.417, 10.163, 3.272], [10.019, 4.123, 0.689], [10.034, 2.068, 8.5], [8.102, 2.566, 10.194], [7.508, 6.596, 7.402], [6.995, 0.888, 2.051], [2.614, 8.67, 0.811], [1.418, 0.513, 9.603], [2.398, 7.582, 8.543], [7.284, 10.384, 10.159], [3.569, 4.728, 7.972]], "Si": [[10.202, 9.236, 6.422], [8.622, 2.786, 8.625], [1.991, 4.095, 8.0], [0.19, 0.542, 8.607], [1.157, 4.623, 0.509], [1.327, 9.615, 1.329], [1.483, 6.982, 7.337], [3.54, 3.536, 2.231], [6.391, 7.758, 7.082], [5.888, 10.318, 2.605], [4.675, 5.393, 6.949], [9.763, 1.367, 3.423], [8.887, 3.102, 1.116], [5.437, 4.949, 3.998], [5.998, 2.631, 7.498], [5.388, 7.483, 2.818], [10.257, 8.728, 3.695], [2.332, 1.174, 3.399], [7.819, 3.532, 3.765], [3.833, 8.217, 8.109], [4.244, 8.819, 0.6], [7.916, 9.303, 9.16], [8.189, 6.254, 3.197], [3.141, 6.552, 4.688], [7.187, 5.205, 8.217]]}}, "run_times": ["melt and quench on the learned potential PET-MAD-S 1.6 (with VASP's single points, to correct its pressure), 6 runs (95 to 98 atoms): 4,738 to 7,248 s each on 4 vCPUs (AMD EPYC).", "r²SCAN+rVV10 relaxation in VASP, 6 runs (95 to 98 atoms): 238 to 445 s each on 16 vCPUs (AMD EPYC).", "r²SCAN response to a field in VASP, 4 runs (95 to 98 atoms): 429 to 1,018 s each on 16 vCPUs (AMD EPYC, Intel Xeon).", "r²SCAN+rVV10 force constants in VASP, 4 runs (95 to 98 atoms): 399 to 556 s each on 16 vCPUs (AMD EPYC, Intel Xeon).", "r²SCAN+rVV10 elastic constants in VASP, 6 runs (95 to 98 atoms): 574 to 1,070 s each on 16 vCPUs (AMD EPYC, Intel Xeon).", "HSE06 levels in VASP, 4 runs (95 to 98 atoms): 98 to 188 s each on 16 vCPUs (AMD EPYC).", "r²SCAN optical spectrum in VASP, 4 runs (95 to 98 atoms): 464 to 480 s each on 16 vCPUs (AMD EPYC)."]}